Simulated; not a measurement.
{"formula": "Tl2Ag2MnO6", "space_group": "C2/m", "property": "band gap", "method": {"name": "HSE06, without phonons or spin–orbit coupling, but for the values that name the coupling", "program": "dft", "known_error": "In our tests on 44 magnetic insulators of 3d metals, HSE06 missed the measured gap, mostly an edge of absorption, by 0.7 eV on average, and was usually too wide."}, "notes": ["Whether the gap is direct is judged in the zone of the magnetic cell, which is twice as large as the crystal's primitive cell and folds its bands.", "HSE06 can hold up moments and open a false gap in a compound that is really a metal, as many with one d electron or a mixed valence are.", "That is with the moments along c, and is only an estimate, since a magnet's band edges may be other states in the two methods.", "The remaining notes are on the crystal's structure and ground state.", "r²SCAN can choose the wrong magnetic order, or give one to a crystal that really has none."], "caution": "The crystal's structure or ground state is in some doubt; see the notes after the results.", "structure": {"cell": {"a": 5.652, "b": 9.726, "c": 6.146, "beta": 92.02}, "sites": [["Tl", "4g", 0, 0.3364, 0], ["Ag", "4h", 0, 0.1499, 0.5], ["Mn", "2a", 0, 0, 0], ["O", "4i", 0.2904, 0, 0.163], ["O", "8j", 0.1267, 0.1452, 0.8242]], "relaxed_in": "r²SCAN", "starting_structure": "a calculated one from the Alexandria database"}, "values": {"band_gap_eV": 1.22, "gap_type": "indirect", "least_direct_gap_eV": 1.31, "band_gap_with_spin_orbit_eV": 1.21}, "ground_state": {"method": "r²SCAN", "program": "dft", "energy_above_hull_meV_per_atom": 73, "band_gap_eV": 0.41, "band_gap_with_spin_orbit_eV": 0.4, "magnetic_order": "antiferromagnetic"}, "notes_on_the_results": {"notes": ["The gap with spin–orbit coupling is HSE06's, less the 0.01 eV that the coupling takes from the gap in r²SCAN on this structure.", "The coupling changes the ground state's gap by at most a third, and on average narrows its direct gaps by under a third of the least one, so the bands are taken not to be inverted by it.", "The remaining notes are on the crystal's structure and ground state.", "A non-collinear magnetic order, of which none was calculated, is likely to be lower."]}, "run_times": {"this_property": ["HSE06 single point with band energies (22 atoms, 24 k-points, bands at 5 k-points, spin-polarised): 65 s on 16 vCPUs (Intel Xeon)."]}}